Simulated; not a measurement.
{"formula": "Ca3Zn6Sn5", "space_group": "Pmmn", "property": "Mössbauer parameters", "of": {"nucleus": "119Sn"}, "method": {"name": "r²SCAN", "program": "dft", "known_error": "In our tests its isomer shifts missed 27 measured ones by 0.12 mm/s on average, and its splittings were typically a quarter off, and too large for tin(II)."}, "notes": ["The parameters are for atoms at rest. Velocities are for the γ ray of 23.87 keV. The splitting has the sign of eQVzz, for the excited level's tabulated quadrupole moment Q of −132 mb (Stone, IAEA, INDC(NDS)-0833, 2021). A site's number counts its element's sites in the structure's order.", "The isomer shift is against CaSnO₃ or SnO₂, from the density at the nucleus by a straight line that is fitted to the measured shifts of 27 sites. How well it ranks similar crystals hasn't been tested.", "Spin–orbit coupling is left out, which can move the gradients at and beside Sn. In our tests it moved some heavy elements' by next to nothing, and Bi's in Bi₂Se₃ by over half.", "Where the asymmetry is near 1, the signs and Vzz's axis say little.", "The remaining notes are on the crystal's structure and ground state.", "r²SCAN puts grey tin, the reference for Sn, about 0.1 eV per atom too far below white tin, the metal (against the real difference in Mehl et al., arXiv:2010.07168). So a metal's formation energy can be about 0.1 eV too high for each Sn atom, as our fit to measured intermetallics also finds, with a wide scatter. That changes its energy above the hull only where elemental Sn is a competing phase."], "caution": "Some of these results are doubtful; see the notes after them.", "structure": {"origin_choice": 2, "cell": {"a": 4.341, "b": 12.97, "c": 11.199}, "sites": [["Ca", "2a", 0.25, 0.25, 0.2473], ["Ca", "4e", 0.25, 0.5761, 0.2498], ["Zn", "2b", 0.25, 0.75, 0.0015], ["Zn", "2b", 0.25, 0.75, 0.4832], ["Zn", "4e", 0.25, 0.0975, 0.5092], ["Zn", "4e", 0.25, 0.5863, 0.8707], ["Sn", "2a", 0.25, 0.25, 0.6768], ["Sn", "4e", 0.25, 0.1095, 0.9781], ["Sn", "4e", 0.25, 0.5849, 0.6348]], "relaxed_in": "r²SCAN", "starting_structure": "a calculated one from the Alexandria database"}, "values": {"sites": {"Sn1": {"isomer_shift_mm_per_s": 2.22, "quadrupole_splitting_mm_per_s": 0.44, "Vzz_1e21_V_per_m2": -4.66, "asymmetry": 0.93, "Vzz_axis": "along b"}, "Sn2": {"isomer_shift_mm_per_s": 2.16, "quadrupole_splitting_mm_per_s": 1.12, "Vzz_1e21_V_per_m2": -11.9, "asymmetry": 0.9, "Vzz_axis": "at 54° to its shortest bond (to Zn)"}, "Sn3": {"isomer_shift_mm_per_s": 1.83, "quadrupole_splitting_mm_per_s": null}}, "mean_isomer_shift_mm_per_s": 2.04}, "ground_state": {"method": "r²SCAN", "program": "dft", "energy_above_hull_meV_per_atom": 66, "magnetic_order": "none"}, "notes_on_the_results": {"notes": ["At Sn1, a coarser mesh of k-points changes the quadrupole splitting by 0.08 mm/s.", "At Sn3 the quadrupole splitting comes out as 0.20 mm/s in size. That isn't given as a value, since a coarser mesh of k-points changes it by 0.06 mm/s.", "By Löwdin's projections, Sn1's valence shell holds 1.62 s and 3.51 p electrons, of which the p orbital along the axis of Vzz holds 1.18 electrons, and the two across it 1.17 each on average; Sn2's valence shell holds 1.67 s and 3.38 p electrons, of which the p orbital along the axis of Vzz holds 1.25 electrons, and the two across it 1.06 each on average. These counts move charge from anions to cations, so they compare only between sites with like neighbours, and to about 0.03 electron. In our tests an imbalance of under 0.2 electron followed the gradient poorly. In a few test crystals an s electron was worth about +3.6 mm/s of shift, and a p electron −0.4.", "The remaining notes are on the crystal's structure and ground state.", "The crystal's relaxation moved far from the starting structure."]}, "run_times": {"this_property": ["r²SCAN single point with electric field gradients, 2 runs (28 atoms): 34 s (90 k-points) and 71 s (162 k-points) on 16 vCPUs (Intel Xeon).", "r²SCAN single point (28 atoms, 162 k-points): 59 s on 16 vCPUs (Intel Xeon).", "Together these used 44 vCPU-minutes."]}}